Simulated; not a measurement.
{"formula": "MgZr2Zn", "space_group": "P4mm", "property": "magnetic ground state among collinear orders", "method": {"name": "r²SCAN", "program": "dft", "known_error": "On metals with no moment on V to Ni or in an f shell in our tests, it told rightly whether a magnet has a net moment or is an antiferromagnet in 4 of 7, gave moments to 7 of 18 that have no magnetic order, and made weak magnets' moments several times too large. Its competing phases and elements may have used any of our builds. Put on one zero, their energies agreed within 0.13 meV per atom in nine of ten, but about one magnetic run in fifty ended in another state."}, "notes": ["The moments are spins alone, and a site's is that within a sphere whose radius is about 0.4 of its atom's shortest bond.", "A label such as Zr1 counts that element's sites, in the structure's order.", "The polarisation is averaged over about 0.1 eV."], "caution": "Some of these results are doubtful; see the notes after them.", "structure": {"cell": {"a": 3.139, "c": 8.33}, "sites": [["Mg", "1a", 0, 0, 0], ["Zr", "1a", 0, 0, 0.4377], ["Zr", "1b", 0.5, 0.5, 0.7115], ["Zn", "1b", 0.5, 0.5, 0.2073]], "relaxed_in": "r²SCAN", "starting_structure": "a calculated one from the Open Quantum Materials Database"}, "values": {"magnetic_order": "ferromagnetic", "kind_of_order_is_decided_in_this_method": false, "net_moment_μB_per_formula_unit": 0.24, "magnetisation_T": 0.034, "site_moments_μB": {"Zr1": 0.07, "Zr2": 0.08}, "spin_polarisation_at_fermi_level_percent": 12, "list_of_orders": [{"order": "parallel spins", "energy_meV_per_magnetic_atom": -0.8}, {"order": "no moments", "energy_meV_per_magnetic_atom": 0}]}, "ground_state": {"method": "r²SCAN", "program": "dft", "energy_above_hull_meV_per_atom": 56}, "notes_on_the_results": {"notes": ["By their coarse meshes of k-points, the list's energies can be several meV off.", "The magnetic order is undecided, since the lowest states are too close to rank with confidence. The values are for one of them. DFT often gives a metal weak moments that the real one lacks, so this one's may not be real.", "This is the lowest state found from eight collinear starts. The list's distances and energies, per Zr, are from rougher runs with fewer k-points, on the structure relaxed from parallel spins. With the two compared states relaxed and with the full k-points, the best other state lies 0.6 meV per Zr higher."]}}